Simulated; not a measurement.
{"formula": "Sr2Si2Se5", "space_group": "P2_1/c", "property": "band gap under pressure", "method": {"name": "r²SCAN+rVV10, from cells of slightly less and more volume with the shape and atoms relaxed, at 0 K", "program": "dft", "known_error": "In our tests of r²SCAN on nine mostly stiff crystals without moments, the gap's dE/d ln V was on average 1.0 eV from the measured one and its dE/dP 7 meV per GPa, though a soft crystal's error per GPa can be many times that."}, "notes": ["The remaining notes are on the crystal's structure and ground state.", "The gap in r²SCAN+rVV10 is typically 20 to 30% too narrow, by our tests."], "caution": "Some of these results are doubtful; see the notes after them.", "values": {"gap_slope_with_pressure_meV_per_GPa": -18.9, "gap_slope_with_log_volume_eV": 0.7, "least_direct_gap_slope_with_log_volume_eV": -0.38, "hydrostatic_bulk_modulus_GPa": 37.2}, "structure": {"cell": {"a": 8.367, "b": 12.18, "c": 12.033, "beta": 130.97}, "sites": [["Sr", "4e", 0.0165, 0.1614, 0.4681], ["Sr", "4e", 0.4546, 0.6987, 0.521], ["Si", "4e", 0.161, 0.0507, 0.1583], ["Si", "4e", 0.49, 0.0174, 0.6911], ["Se", "4e", 0.0735, 0.2001, 0.2193], ["Se", "4e", 0.0937, 0.0845, 0.9386], ["Se", "4e", 0.2602, 0.5557, 0.9646], ["Se", "4e", 0.3311, 0.5086, 0.2872], ["Se", "4e", 0.4732, 0.7055, 0.7935]], "relaxed_in": "r²SCAN+rVV10", "starting_structure": "a guess, made by putting other elements into another crystal's structure, and relaxing or resizing it with learned potentials"}, "ground_state": {"method": "r²SCAN+rVV10", "program": "dft", "energy_above_hull_meV_per_atom": 0, "band_gap_eV": 2.35, "magnetic_order": "none"}, "notes_on_the_results": {"notes": ["With 2% less and more volume (steps of 0.02 in ln V), and the shape and atoms relaxed, the pressure changes by +0.78 and −0.70 GPa, which is a bulk modulus of 37.2 GPa. Each 1% of volume changes a by 0.33%, b by 0.28% and c by 0.42%, and the angles too.", "The r²SCAN+rVV10 gap changes by −13 meV when squeezed and by +15 meV when stretched, so dE/d ln V is 0.70 eV and dE/dP is −18.9 meV per GPa.", "The least direct gap changes by +9 meV when squeezed and by −6 meV when stretched, so its dE/d ln V is −0.38 eV and its dE/dP is 10.3 meV per GPa.", "A slope of under 1 eV in the volume is within the method's error, so even its sign is unsure."]}, "run_times": {"this_property": ["r²SCAN+rVV10 relaxation in a fixed cell, 9 runs (36 atoms, 54 k-points): from 47 s (3 steps) to 2.7 min (5 steps) on 16 vCPUs, summing to 14 min.", "r²SCAN+rVV10 single point with band energies, 3 runs (36 atoms, 12 k-points, bands at 24 k-points): 38 to 46 s each on 16 vCPUs (Intel Xeon), summing to 2.1 min.", "Together these used 4.4 vCPU-hours."]}}